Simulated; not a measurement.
{"series": "Permittivity and gap: perovskite AZrO₃ with 1 Ca for Zr and 1 O vacancy in 8 formula units, in the lowest arrangement found, stress-free", "what_changes": "A", "about": "These values are gathered from the members' own records, and the series may have further members that aren't given here. A pair of members is compared in the methods that have both. The methods disagree on it if two put it in opposite orders, each by more than any stated margin, and it's otherwise too close to tell if one is within that margin. Signs are counted likewise. A percentage is null where the mean size is within the margin. Agreement between methods doesn't show that they're right.", "quantities": [{"quantity": "1000 over the mean static permittivity", "methods_and_checks": ["DFT in VASP at 0 K, in small ordered cells, from structures that the learned potential PET-MAD proposed. Each functional has its own relaxations. A ferroelectric cell's permittivity is that of one frozen domain. So a dopant or strain that makes it more polar can lower it here, and yet raise it at room temperature, by bringing the Curie point nearer. No such permittivity has a check against measurements. Of the checks against measurements that bear on such cells, r²SCAN+rVV10 passed 2 and missed 1, as the members' records say. It missed the check of changes with doping and alloying. A doped cell is one arrangement in one shape of cell, either of which can decide the sign of a change."], "members": [{"member": "Ba", "note": "By formal charges, its ions' shifts give a polarisation in µC/cm² of 1.8 in r²SCAN+rVV10, 1.9 in PBEsol and 2.1 in the LDA. Its own record lists a doubt.", "r²SCAN+rVV10": 23.9, "PBEsol": 22.3, "LDA": 25.6}, {"member": "Sr", "note": "By formal charges, its ions' shifts give a polarisation in µC/cm² of 4.9 in r²SCAN+rVV10, 4.7 in PBEsol and 4.7 in the LDA. Its own record lists a doubt.", "r²SCAN+rVV10": 28.8, "PBEsol": 25.3, "LDA": 27.9}], "agreement": {"margin": 0.4, "all methods": {"on_each_member's_sign": {"agree": 2, "disagree": 0}, "on_each_pair's_order": {"agree": 1, "disagree": 0}}, "PBEsol against r²SCAN+rVV10": {"on_each_member's_sign": {"agree": 2, "disagree": 0}, "on_each_pair's_order": {"agree": 1, "disagree": 0}, "mean_difference": -2.55, "mean_absolute_difference_as_percent_of_the_mean_size": 9.7, "mean_absolute_difference_in_changes_between_members_as_percent_of_their_mean_size": 38.8}, "LDA against r²SCAN+rVV10": {"on_each_member's_sign": {"agree": 2, "disagree": 0}, "on_each_pair's_order": {"agree": 1, "disagree": 0}, "mean_difference": 0.4, "mean_absolute_difference_as_percent_of_the_mean_size": 4.9, "mean_absolute_difference_in_changes_between_members_as_percent_of_their_mean_size": 53.1}}}, {"quantity": "the permittivity between fields of ±1 MV/cm along the most polarisable axis", "methods_and_checks": ["DFT in VASP at 0 K, in small ordered cells, from structures that the learned potential PET-MAD proposed. Each functional has its own relaxations. For such cells it has no check against measurements. A doped cell is one arrangement in one shape of cell, either of which can decide the sign of a change."], "members": [{"member": "Ba", "note": "Its own record lists a doubt.", "r²SCAN+rVV10": 44.1, "PBEsol": 50.0, "LDA": 42.6}, {"member": "Sr", "note": "Its own record lists a doubt.", "r²SCAN+rVV10": 37.3, "PBEsol": 43.4, "LDA": 40.3}], "agreement": {"margin": 1.3, "all methods": {"on_each_member's_sign": {"agree": 2, "disagree": 0}, "on_each_pair's_order": {"agree": 1, "disagree": 0}}, "PBEsol against r²SCAN+rVV10": {"on_each_member's_sign": {"agree": 2, "disagree": 0}, "on_each_pair's_order": {"agree": 1, "disagree": 0}, "mean_difference": 6.0, "mean_absolute_difference_as_percent_of_the_mean_size": 14.7, "mean_absolute_difference_in_changes_between_members_as_percent_of_their_mean_size": 2.9}, "LDA against r²SCAN+rVV10": {"on_each_member's_sign": {"agree": 2, "disagree": 0}, "on_each_pair's_order": {"agree": 1, "disagree": 0}, "mean_difference": 0.75, "mean_absolute_difference_as_percent_of_the_mean_size": 5.5, "mean_absolute_difference_in_changes_between_members_as_percent_of_their_mean_size": 66.2}}}, {"quantity": "the gap, in eV", "methods_and_checks": ["DFT in VASP at 0 K, in small ordered cells, from structures that the learned potential PET-MAD proposed. Each functional has its own relaxations, but for the hybrids and any G₀W₀, which are on the r²SCAN+rVV10 structures. Of the checks against measurements that bear on such cells, HSE06 passed 1 and missed none, as the members' records say. A doped cell is one arrangement in one shape of cell, either of which can decide the sign of a change."], "members": [{"member": "Ba", "note": "Its own record lists a doubt.", "r²SCAN+rVV10": 2.98, "PBEsol": 2.77, "LDA": 2.71, "HSE06": 4.15, "dielectric-dependent hybrid": 4.54}, {"member": "Sr", "note": "Its own record lists a doubt.", "r²SCAN+rVV10": 3.06, "PBEsol": 2.81, "LDA": 2.74, "HSE06": 4.25, "dielectric-dependent hybrid": 4.75}], "agreement": {"margin": 0.02, "all methods": {"on_each_member's_sign": {"agree": 2, "disagree": 0}, "on_each_pair's_order": {"agree": 1, "disagree": 0}}, "PBEsol against r²SCAN+rVV10": {"on_each_member's_sign": {"agree": 2, "disagree": 0}, "on_each_pair's_order": {"agree": 1, "disagree": 0}, "mean_difference": -0.23, "mean_absolute_difference_as_percent_of_the_mean_size": 7.6, "mean_absolute_difference_in_changes_between_members_as_percent_of_their_mean_size": 50.0}, "LDA against r²SCAN+rVV10": {"on_each_member's_sign": {"agree": 2, "disagree": 0}, "on_each_pair's_order": {"agree": 1, "disagree": 0}, "mean_difference": -0.295, "mean_absolute_difference_as_percent_of_the_mean_size": 9.8, "mean_absolute_difference_in_changes_between_members_as_percent_of_their_mean_size": 62.5}, "HSE06 against r²SCAN+rVV10": {"on_each_member's_sign": {"agree": 2, "disagree": 0}, "on_each_pair's_order": {"agree": 1, "disagree": 0}, "mean_difference": 1.18, "mean_absolute_difference_as_percent_of_the_mean_size": 39.1, "mean_absolute_difference_in_changes_between_members_as_percent_of_their_mean_size": 25.0}, "dielectric-dependent hybrid against r²SCAN+rVV10": {"on_each_member's_sign": {"agree": 2, "disagree": 0}, "on_each_pair's_order": {"agree": 1, "disagree": 0}, "mean_difference": 1.62, "mean_absolute_difference_as_percent_of_the_mean_size": 53.8, "mean_absolute_difference_in_changes_between_members_as_percent_of_their_mean_size": 162.5}}}]}